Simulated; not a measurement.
{"material": "amorphous Ba₀.₈Be₀.₂O₁ on GaN", "family": "amorphous insulators on GaN and silicon carbide", "design": {"channel": "GaN", "host": "Ba", "guest": "Be", "share": 0.2, "nitrogen": 0}, "what": "one cell of amorphous Ba₀.₈Be₀.₂O₁", "formula": "Ba40Be10O50", "method": "Quenched from the melt with the learned potential PET-MAD, which also gave the vibrations, and relaxed with its cell in r²SCAN (our DFT code). The gap with vibrations is from one snapshot, so its difference from the gap at rest is noisy. A gap is at Γ. It passes over one filled level for every 20 anions, and up to as many empty ones that are spread over fewer than ten atoms. Our DFT code is version 0.2.0, and VASP is version 6.6.1, in our patched build r10. PET-MAD gives forces in two ways, as the gradient of its energy and by a quicker direct prediction, which needn't agree with it. This cell was quenched with the gradient, and the glasses in the method's own check against measurements with the direct forces. The optical permittivity is from r²SCAN in VASP.", "check_against_measurements": {"summary": "Barriers for holes were compared with 18 photoemission values from three groups, mostly of simple oxides on GaN. A change of insulator within one group's values was 0.63 eV off, against 1.03 eV for predicting no change, but among the metal oxides alone it was hardly better than predicting no change. Barriers for electrons failed the same check (1.6 eV off, no better than no change), and oxynitrides, the interface's own dipole and the other properties are unchecked.", "properties": {"barrier for holes": {"bar": "missed, with an error in a change of 0.63 eV, where 0.5 was allowed and predicting no change gives 1.03", "least_change_taken_as_resolved": "0.65 eV"}}, "failed": {"barrier for electrons": "an error in a change of 1.63 eV, against a bar of 0.50 and 1.60 for predicting no change"}}, "known_limit": "Against 12 measured cases on GaN and SiC, ten of this method's conduction edges were within about 0.8 eV, as often high as low. MgO's was about 3 eV too low, and that of an oxide of Al and Ti 1.5 eV too high. So a change in the barrier for electrons between insulators was no better than predicting none.", "caveats": ["By our own rule, a cell is partly crystallised if its cations' strongest Bragg peak is over half a perfect crystal's. Glassy ones have 0.15 to 0.4 of it, and some lie between.", "The hybrid's gaps of these glasses can miss those of real films by about 2 eV either way. Silica's is 9.9 eV against a measured 8.9 (Afanas'ev and Stesmans, 2000), and MgO's barriers on GaN are 2.3 eV for holes and 0.1 for electrons, against a measured 1.2 and 2.8 (Supardan and colleagues, 2019)."], "quench_ps": 13.8, "partly_crystallised": false, "density_g_cm3": 5.144, "optical_permittivity_zz": 3.579, "gap_ev": {"r2scan": 2.671, "hse06": 3.563, "dielectric_dependent_pbe0": 4.526, "dielectric_dependent_pbe0_with_vibrations": 4.271}, "cations": {"Ba": {"anions_around": 5.3, "median_bond_angstrom": 2.71}, "Be": {"anions_around": 3.1, "median_bond_angstrom": 1.554}}, "largest_force_left_ev_angstrom": 0.059, "structure_from_learned_potential": {"lattice_angstrom": [[12.81, 0.0, 0.0], [0.0, 12.81, 0.0], [0.0, 0.0, 12.81]], "sites_fractional": [["O", 0.6815, 0.6995, 0.2427], ["Ba", 0.4325, 0.8309, 0.9737], ["Ba", 0.6914, 0.1291, 0.2868], ["Ba", 0.5461, 0.0674, 0.0407], ["Be", 0.4988, 0.5688, 0.4049], ["O", 0.3358, 0.2951, 0.391], ["Be", 0.8035, 0.9001, 0.4449], ["Ba", 0.2714, 0.7522, 0.4939], ["Ba", 0.8004, 0.5396, 0.2194], ["Ba", 0.0641, 0.8704, 0.9892], ["O", 0.9746, 0.4242, 0.2607], ["O", 0.7178, 0.348, 0.272], ["Ba", 0.0726, 0.5488, 0.4779], ["Ba", 0.2441, 0.0369, 0.1601], ["Be", 0.947, 0.0851, 0.0492], ["O", 0.9265, 0.6361, 0.0973], ["O", 0.8577, 0.0104, 0.4552], ["O", 0.6475, 0.9778, 0.181], ["Ba", 0.4165, 0.5543, 0.6444], ["O", 0.1632, 0.2711, 0.7792], ["Ba", 0.5518, 0.3384, 0.3984], ["Ba", 0.5216, 0.9002, 0.3117], ["O", 0.9136, 0.177, 0.343], ["O", 0.6449, 0.9272, 0.9226], ["O", 0.8378, 0.402, 0.814], ["Ba", 0.0038, 0.7414, 0.2761], ["O", 0.4551, 0.45, 0.9922], ["Ba", 0.1667, 0.7696, 0.7541], ["O", 0.0058, 0.9194, 0.7733], ["Ba", 0.6784, 0.7008, 0.4302], ["O", 0.6007, 0.2491, 0.1302], ["Be", 0.2014, 0.9433, 0.376], ["Ba", 0.2864, 0.7634, 0.2244], ["O", 0.2687, 0.5291, 0.5253], ["Be", 0.6189, 0.9983, 0.8256], ["O", 0.4559, 0.6814, 0.4114], ["O", 0.5629, 0.5175, 0.4994], ["Ba", 0.3095, 0.5637, 0.9126], ["Be", 0.6707, 0.343, 0.1585], ["Be", 0.5223, 0.4287, 0.9051], ["O", 0.7222, 0.4195, 0.0771], ["Ba", 0.2951, 0.4801, 0.3335], ["Ba", 0.8424, 0.0077, 0.8587], ["O", 0.1231, 0.8546, 0.3967], ["Ba", 0.6647, 0.0572, 0.5648], ["O", 0.5458, 0.1052, 0.4085], ["Ba", 0.1692, 0.0686, 0.7495], ["O", 0.3425, 0.164, 0.9997], ["O", 0.1641, 0.0575, 0.3565], ["Ba", 0.411, 0.9375, 0.6838], ["O", 0.6839, 0.8943, 0.449], ["O", 0.6271, 0.1186, 0.8381], ["Ba", 0.4393, 0.2157, 0.8014], ["O", 0.0713, 0.3506, 0.5143], ["O", 0.7857, 0.2026, 0.5054], ["O", 0.2209, 0.9028, 0.6339], ["O", 0.744, 0.6325, 0.7509], ["O", 0.0264, 0.1274, 0.1313], ["O", 0.1512, 0.6198, 0.2863], ["Ba", 0.8751, 0.3626, 0.4403], ["O", 0.637, 0.6874, 0.9828], ["O", 0.8819, 0.5219, 0.5708], ["O", 0.3768, 0.7177, 0.7661], ["Be", 0.2156, 0.3751, 0.8174], ["O", 0.6111, 0.9417, 0.7202], ["Ba", 0.7109, 0.4615, 0.6705], ["Ba", 0.0261, 0.9151, 0.554], ["Ba", 0.2514, 0.3249, 0.589], ["Ba", 0.0026, 0.4042, 0.729], ["O", 0.383, 0.0086, 0.8635], ["Ba", 0.1323, 0.2387, 0.9896], ["Ba", 0.8811, 0.7051, 0.632], ["O", 0.3194, 0.9167, 0.3727], ["Ba", 0.121, 0.2578, 0.3292], ["O", 0.318, 0.4138, 0.7656], ["Ba", 0.7959, 0.5671, 0.939], ["O", 0.1517, 0.4387, 0.9], ["O", 0.3587, 0.6748, 0.0677], ["Ba", 0.7312, 0.2772, 0.9184], ["Ba", 0.5364, 0.5942, 0.1274], ["O", 0.2017, 0.3387, 0.158], ["Ba", 0.7381, 0.8308, 0.0921], ["O", 0.077, 0.7036, 0.6078], ["Be", 0.3085, 0.0626, 0.9396], ["O", 0.9109, 0.9686, 0.0458], ["O", 0.5777, 0.3909, 0.816], ["Be", 0.8589, 0.1318, 0.4426], ["O", 0.3528, 0.1333, 0.6483], ["Ba", 0.6075, 0.7533, 0.8015], ["O", 0.902, 0.1644, 0.9703], ["O", 0.8738, 0.8015, 0.4445], ["O", 0.1926, 0.0279, 0.9489], ["Ba", 0.9855, 0.0003, 0.2762], ["Ba", 0.3567, 0.1066, 0.4506], ["Ba", 0.893, 0.2796, 0.1652], ["O", 0.4847, 0.4972, 0.3052], ["Ba", 0.0916, 0.5111, 0.1243], ["O", 0.403, 0.9297, 0.1316], ["O", 0.1268, 0.8693, 0.1655], ["Ba", 0.3965, 0.3112, 0.1245]]}, "structure_after_r2scan": {"lattice_angstrom": [[12.562, -0.438, -0.442], [-0.438, 12.672, 0.242], [-0.442, 0.242, 12.982]], "sites_fractional": [["O", 0.7211, 0.6796, 0.2336], ["Ba", 0.4053, 0.8388, 0.973], ["Ba", 0.6791, 0.1628, 0.2931], ["Ba", 0.5508, 0.0775, 0.051], ["Be", 0.4692, 0.5783, 0.3918], ["O", 0.3089, 0.265, 0.3815], ["Be", 0.8146, 0.8952, 0.4624], ["Ba", 0.3301, 0.7768, 0.5118], ["Ba", 0.8244, 0.5435, 0.1655], ["Ba", 0.0725, 0.8322, 0.0249], ["O", 0.9404, 0.4282, 0.2634], ["O", 0.5861, 0.3462, 0.2197], ["Ba", 0.0852, 0.592, 0.5162], ["Ba", 0.2552, 0.028, 0.1817], ["Be", 0.9506, 0.066, 0.0436], ["O", 0.9392, 0.65, 0.0433], ["O", 0.8669, 0.0115, 0.4679], ["O", 0.6813, 0.9884, 0.2026], ["Ba", 0.4335, 0.5572, 0.6438], ["O", 0.1755, 0.2672, 0.7784], ["Ba", 0.5036, 0.3426, 0.3976], ["Ba", 0.5343, 0.9038, 0.3216], ["O", 0.9007, 0.1704, 0.3292], ["O", 0.6111, 0.9337, 0.9384], ["O", 0.8529, 0.4269, 0.8113], ["Ba", 0.0092, 0.7161, 0.2873], ["O", 0.4636, 0.4239, 0.0009], ["Ba", 0.1922, 0.7717, 0.7725], ["O", 0.0228, 0.9011, 0.7504], ["Ba", 0.6999, 0.6779, 0.4269], ["O", 0.702, 0.2415, 0.0969], ["Be", 0.18, 0.8937, 0.3475], ["Ba", 0.3091, 0.7409, 0.2284], ["O", 0.2816, 0.5667, 0.5181], ["Be", 0.6367, 0.0137, 0.849], ["O", 0.4752, 0.7004, 0.3776], ["O", 0.5415, 0.521, 0.4827], ["Ba", 0.3595, 0.5672, 0.9031], ["Be", 0.6478, 0.3415, 0.1218], ["Be", 0.5754, 0.4296, 0.9593], ["O", 0.6725, 0.442, 0.0465], ["Ba", 0.2199, 0.4626, 0.3412], ["Ba", 0.8779, 0.9825, 0.8389], ["O", 0.1403, 0.7928, 0.4262], ["Ba", 0.6799, 0.0464, 0.5637], ["O", 0.533, 0.086, 0.4156], ["Ba", 0.1791, 0.06, 0.7636], ["O", 0.3438, 0.1644, 0.0291], ["O", 0.1366, 0.0142, 0.3692], ["Ba", 0.4416, 0.9999, 0.7142], ["O", 0.6947, 0.8736, 0.4738], ["O", 0.6049, 0.1289, 0.85], ["Ba", 0.4378, 0.2568, 0.8361], ["O", 0.0823, 0.3833, 0.5068], ["O", 0.787, 0.2005, 0.4868], ["O", 0.2571, 0.9262, 0.6349], ["O", 0.7209, 0.6447, 0.733], ["O", 0.0196, 0.1124, 0.1389], ["O", 0.1517, 0.6138, 0.2358], ["Ba", 0.8918, 0.376, 0.4418], ["O", 0.5443, 0.6905, 0.9913], ["O", 0.853, 0.5419, 0.5502], ["O", 0.4023, 0.7245, 0.7426], ["Be", 0.2297, 0.374, 0.8159], ["O", 0.6814, 0.9663, 0.7536], ["Ba", 0.7074, 0.465, 0.6589], ["Ba", 0.0579, 0.9262, 0.5348], ["Ba", 0.2535, 0.3235, 0.5928], ["Ba", 0.0246, 0.4373, 0.739], ["O", 0.3645, 0.0319, 0.8754], ["Ba", 0.1279, 0.2298, 0.9853], ["Ba", 0.8876, 0.7193, 0.6497], ["O", 0.3116, 0.9032, 0.3518], ["Ba", 0.1116, 0.2159, 0.3167], ["O", 0.327, 0.4229, 0.7589], ["Ba", 0.781, 0.5672, 0.9061], ["O", 0.1775, 0.4326, 0.899], ["O", 0.236, 0.7052, 0.9885], ["Ba", 0.7525, 0.2654, 0.9019], ["Ba", 0.5491, 0.571, 0.1554], ["O", 0.1646, 0.3367, 0.1549], ["Ba", 0.72, 0.8418, 0.0915], ["O", 0.067, 0.6364, 0.6946], ["Be", 0.3014, 0.0683, 0.9633], ["O", 0.9074, 0.9476, 0.0419], ["O", 0.6024, 0.412, 0.8481], ["Be", 0.8608, 0.1296, 0.4354], ["O", 0.3731, 0.1684, 0.6516], ["Ba", 0.5969, 0.7695, 0.8072], ["O", 0.9248, 0.1461, 0.9517], ["O", 0.8914, 0.8061, 0.4536], ["O", 0.187, 0.0179, 0.9724], ["Ba", 0.9337, 0.982, 0.2646], ["Ba", 0.3393, 0.0798, 0.4646], ["Ba", 0.9074, 0.2728, 0.15], ["O", 0.4169, 0.5067, 0.3017], ["Ba", 0.1101, 0.537, 0.0584], ["O", 0.4131, 0.9238, 0.1376], ["O", 0.1283, 0.8638, 0.2217], ["Ba", 0.3685, 0.3267, 0.1438]]}, "run_times": ["r²SCAN and HSE06 on the channel's crystal in our DFT code (4 atoms): 11 s on 16 vCPUs (Intel Xeon).", "melt and quench of the insulator on the channel with PET-MAD, 10 runs (277 atoms): 682 to 1,529 s each on 16 vCPUs (AMD EPYC, Intel Xeon).", "r²SCAN relaxation of the stack in our DFT code, 10 runs (367 atoms): 481 to 1,798 s each on 16 vCPUs (AMD EPYC, Intel Xeon).", "melt, quench and vibrations of the glass with PET-MAD, on its energy's gradient, 6 runs (100 atoms): 2,608 to 2,852 s each on 4 vCPUs (AMD EPYC).", "r²SCAN relaxation of the glass in our DFT code, 6 runs (100 atoms): 169 to 615 s each on 16 vCPUs (AMD EPYC).", "levels of the glass in our DFT code, once with HSE06 and twice with dielectric-dependent PBE0, 6 runs (100 atoms): 311 to 388 s each on 16 vCPUs (AMD EPYC)."]}